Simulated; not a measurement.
{"what": "The passage of one F atom through monolayer h-BN with a single B vacancy.", "series": ["Non-metal atoms through monolayer h-BN with a single B vacancy (the atom changes)", "F atoms through openings in monolayer h-BN (the opening changes)"], "method": "Plane-wave PAW DFT in VASP 6.6.1, with Gaussian smearing of 0.01 eV, and a correction of the energy for the cell's dipole. Structures, and every value that names no other method, are from r²SCAN+rVV10 on Γ alone, at its own lattice constant. Structures, paths and vibrations are on quicker settings (450 eV, coarser grids and softer datasets), and the values under energies are single points at 500 eV. At each minimum and top the next lower total moment was tried too. So was the next higher, if the free guest and the empty sheet have that much, if moments were opposed, or if the gap for turning a spin was under 1.2 eV. Where a low-lying state had two or more unpaired electrons on separate atoms, one start with those opposed was tried as well. The values of HSE06+D3(BJ), rev-vdW-DF2, RPBE+D3(0) are single points at those structures, from r²SCAN+rVV10's lowest spin state and any of another total within 0.4 eV, and not their own minima or saddles. D3 is added by the library dftd3, with no three-body term. The periodic cell is neutral, with one guest, and the sheet free-standing, with no substrate or field. Spin is collinear, with no spin–orbit coupling. Energies are static, with no zero-point or thermal terms, except where they say so.", "search": "The learned potential PET-MAD-S 1.6 proposed the structures: it dropped the atom on up to ten spots of each face (or of one, where they're alike) and put it at 16 random places in the sheet, all within 2.3 Å of the defect's middle, and relaxed 2 ways through, of which 1 had its minima relaxed in DFT. The minima and tops given here were then relaxed in r²SCAN+rVV10, with every atom free and the cell fixed, by our own optimiser. A hop's images were roughly relaxed across it, each with a spring to its proposed place, and its saddle was then converged with no spring. A saddle's order was tested only in the guest's own vibrations. The atom was also dropped into the widest channel in r²SCAN+rVV10 itself, and straight over the potential's best landing if that lay within the sheet and no other drop had reached it. The potential disfavours an unbonded atom, so DFT also tried it in the widest straight channel, which promised no lower way. The path is the lowest over all those hops, which may be joined through copies by symmetry. Hops that looked far lower than the highest weren't climbed. No path was tried on which the atom stays behind in place of one of the sheet's, or carries one away, so a lower route may exist.", "lab_check": "This kind missed its only measured barrier: r²SCAN+rVV10 gives 4.2 eV for H through flat graphene, four times the 1.0 eV that one lab infers for it (Sun et al., arXiv:1912.09220), perhaps of another process. H's binding to graphene is within 3% of a value inferred from its lifetime on graphite, and Si's bond in graphene's vacancy within 4% of its imaged length. Six of seven observed sites or moments are right. The exception is H on h-BN, which is seen on B in a thin film, and here rests unbonded. Nothing is checked for the chalcogenides, or for a barrier at a defect.", "known_errors": "The search can miss a lower path or minimum. Two random cases that were searched again, harder and from another seed, gave the same within 1 meV, which is too few to say how often. The cell's size is still untested for atoms. The other functionals are at the main one's lattice constant, so part of their spread is strain. In graphene and h-BN, RPBE gains about 0.8 eV for each Å by which the sheet's bonds lengthen in all, which can be most of a low barrier, and rev-vdW-DF2 a third of that. ", "definitions": "A minimum counts if the guest has pulled none of the sheet's atoms from its place and lies within 3.1 Å of the defect's axis, or else only where no other was found. A landing is the lowest such one that an atom dropped from that side relaxed into, which can lie within the sheet, or any lower one on the paths at over 0.5 Å from the middle on that side, if the way from there has the same top. A barrier is the path's top over that landing, so it leaves out the energy to get away again afterwards. The binding energy is the free atom's and the empty sheet's, less that of the deepest minimum that counts, which needn't lie on the path. A height is over the sheet's middle plane, as that lies about the atom. ", "empty_sheet": {"cell": "N36B35", "lattice_constant_A": 2.498, "faces_are_alike": true, "widest_straight_channel_radius_to_the_nuclei_A": 1.55, "buckling_A": 0.58, "cell_moment_muB": {"r²SCAN+rVV10": 1.0, "HSE06+D3(BJ)": 1.0, "rev-vdW-DF2": 1.0, "RPBE+D3(0)": 1.0}, "largest_opposed_moments_in_the_atoms'_spheres_muB": {"r²SCAN+rVV10": [0.61, -0.55], "HSE06+D3(BJ)": [0.62, -0.57], "rev-vdW-DF2": [0.52, -0.38], "RPBE+D3(0)": [0.53, -0.42]}, "gap_between_the_cells_levels_at_Γ_eV": {"r²SCAN+rVV10": 1.27, "HSE06+D3(BJ)": 2.17}, "about": "It was relaxed from the lowest form that an earlier search, in our DFT code, had found from starts near the plain cut. One whose atoms have hopped to other sites could be lower.", "largest_move_as_the_opening_relaxed_A": 0.33}, "free_atom_moment_muB": {"r²SCAN+rVV10": 1.0, "HSE06+D3(BJ)": 1.0, "rev-vdW-DF2": 1.0, "RPBE+D3(0)": 1.0}, "outcome": "In r²SCAN+rVV10 the top lies 2.0 eV under the free atom, so the barrier and any rate are only those of moving between two bound sites, and not of getting free. In r²SCAN+rVV10 the opening holds the atom 1.3 eV more tightly than the perfect sheet's face does, so getting away costs more than passing.", "energies": {"barrier_from_above_eV": {"r²SCAN+rVV10": 0.93, "HSE06+D3(BJ)": 0.93, "rev-vdW-DF2": 0.96, "RPBE+D3(0)": 1.07}, "binding_energy_eV": {"r²SCAN+rVV10": 2.89, "HSE06+D3(BJ)": 2.85, "rev-vdW-DF2": 3.24, "RPBE+D3(0)": 2.91}, "top_over_the_free_atom_eV": {"r²SCAN+rVV10": -1.96, "HSE06+D3(BJ)": -1.92, "rev-vdW-DF2": -2.27, "RPBE+D3(0)": -1.84}, "deepest_minimum_over_half_a_molecule_of_F₂_eV": {"r²SCAN+rVV10": -2.04, "HSE06+D3(BJ)": -2.09, "rev-vdW-DF2": -2.06, "RPBE+D3(0)": -1.93}, "top_over_half_a_molecule_of_F₂_eV": {"r²SCAN+rVV10": -1.12, "HSE06+D3(BJ)": -1.16, "rev-vdW-DF2": -1.1, "RPBE+D3(0)": -0.86}, "deepest_minimum_over_an_adatom_on_the_perfect_sheet_eV": {"r²SCAN+rVV10": -1.26, "HSE06+D3(BJ)": -1.76, "rev-vdW-DF2": -1.16, "RPBE+D3(0)": -1.11}, "top_over_an_adatom_on_the_perfect_sheet_eV": {"r²SCAN+rVV10": -0.33, "HSE06+D3(BJ)": -0.83, "rev-vdW-DF2": -0.19, "RPBE+D3(0)": -0.04}}, "agreement": {"barrier_from_above": "The 4 functionals span 0.14 eV (15% of r²SCAN+rVV10's value), and agree on the sign.", "binding_energy": "The 4 functionals span 0.39 eV (13% of r²SCAN+rVV10's value), and agree on the sign.", "top_over_the_free_atom": "The 4 functionals span 0.43 eV (22% of r²SCAN+rVV10's value), and agree on the sign."}, "the_guest's_vibrations_per_cm": {"about": "Harmonic, and negative where imaginary. The sheet is held still, so the top's lowest, which is taken as the one along the path, can be real. Those under about 100, or 200 for H, are within the noise.", "at_the_landing_from_above": [190, 279, 668], "at_the_top": [-87, 409, 716]}, "what_zero_point_energy_would_add_to_the_barrier_eV": 0.0, "rates": {"about": "Passages a second of an atom at the upper landing, by harmonic transition-state theory with no tunnelling: the prefactor times exp(−barrier/kT). The prefactor has only the guest's own vibrations and zero-point energy, with the sheet held still and soft or imaginary modes taken as at least 50 cm⁻¹, so it's rough, by a factor of ten or more. It leaves out getting away on the far side, and the atom's leaving, pairing or etching the sheet by easier ways.", "at_25_C": {"log10_of_the_prefactor_per_s": 12.5, "log10_of_the_rate_per_s": {"r²SCAN+rVV10": -3.2, "HSE06+D3(BJ)": -3.2, "rev-vdW-DF2": -3.7, "RPBE+D3(0)": -5.6}, "spread_in_decades": 2.4}, "at_400_C": {"log10_of_the_prefactor_per_s": 12.5, "log10_of_the_rate_per_s": {"r²SCAN+rVV10": 5.6, "HSE06+D3(BJ)": 5.6, "rev-vdW-DF2": 5.4, "RPBE+D3(0)": 4.5}, "spread_in_decades": 1.0}}, "landing_from_above": {"height_A": 1.29, "nearest_neighbours_A": {"N": [1.42]}, "moment_in_the_guest's_paw_sphere_muB": 0.0, "guest_bader_charge_e": -0.37, "largest_move_of_a_sheet_atom_A": 0.78, "cell_moment_muB": 0, "largest_opposed_moments_in_the_atoms'_spheres_muB": {"r²SCAN+rVV10": [0.61, -0.61], "HSE06+D3(BJ)": [0.62, -0.62], "rev-vdW-DF2": [0.53, -0.53], "RPBE+D3(0)": [0.54, -0.54]}, "gap_between_the_cells_levels_at_Γ_eV": {"r²SCAN+rVV10": 1.94, "HSE06+D3(BJ)": 2.94}}, "top_of_the_path": {"height_A": 0.0, "nearest_neighbours_A": {"N": [1.4]}, "moment_in_the_guest's_paw_sphere_muB": 0.0, "guest_bader_charge_e": -0.35, "largest_move_of_a_sheet_atom_A": 0.67, "cell_moment_muB": 0, "largest_opposed_moments_in_the_atoms'_spheres_muB": {"r²SCAN+rVV10": [0.64, -0.64], "HSE06+D3(BJ)": [0.64, -0.64], "rev-vdW-DF2": [0.58, -0.58], "RPBE+D3(0)": [0.58, -0.58]}, "gap_between_the_cells_levels_at_Γ_eV": {"r²SCAN+rVV10": 2.62, "HSE06+D3(BJ)": 3.61}, "energy_of_deforming_the_sheet_alone_eV": 0.71}, "held_in_the_widest_channel": {"about": "In r²SCAN+rVV10 on the quicker settings, with the atom held at the height at which that is narrowest, and all else roughly relaxed on a spring. It needn't be a minimum or a saddle.", "over_the_free_atom_eV": -1.78}, "lower_minimum_with_an_atom_of_the_sheet_out_of_its_place": {"under_the_deepest_that_counts_on_the_quicker_settings_eV": 1.27, "height_A": 1.65, "from_the_axis_A": 1.9, "nearest_neighbours_A": {"B": [1.35]}, "sheet_bonds_opened": ["B–N from 1.41 to 2.91 Å", "B–N from 1.41 to 2.60 Å"], "sheet_bonds_made": ["N–N from 2.71 to 1.42 Å", "N–N from 2.71 to 1.43 Å"]}, "path": {"about": "From above to below, in r²SCAN+rVV10 on the quicker settings. Energies count from the landing from above, and the images' include the smearing's entropy. Images are only roughly relaxed, on springs, and can lie a few per cent over a saddle. Of two humps in a hop that mirror each other only one was climbed.", "steps": [{"minimum_eV": 0.0, "height_A": 1.29, "nearest_neighbours_A": {"N": [1.42]}}, {"hop": "climbed", "top_eV": 0.93, "images_height_A": [1.29, 0.98, 0.69, -0.0, -0.71, -0.99, -1.29], "images_eV": [0.0, 0.26, 0.65, 0.93, 0.63, 0.25, 0.0], "images_cell_moment_muB": [0.0, 0.0, 0.0, 0.0, 0.0, 0.0, 0.0]}, {"minimum_eV": 0.0, "height_A": -1.29, "nearest_neighbours_A": {"N": [1.42]}}], "crosses_this_far_from_the_axis_A": 0.2}, "structures": {"about": "Cartesian positions in Å, from r²SCAN+rVV10, of the guest and then of 24 of the sheet's atoms about its way.", "cell": [[14.99, 0.0, 0.0], [-7.495, 12.982, 0.0], [0.0, 0.0, 14.0]], "empty": ["N 1.34 -0.77 -0.01", "B -1.26 2.15 0.11", "N 0.02 1.58 0.28", "N -1.25 3.61 0.11", "B 1.22 -2.18 0.00", "N 2.49 -2.88 0.02", "B 2.49 0.03 -0.01", "N 3.75 -0.72 -0.02", "B 1.28 2.18 0.11", "N 2.52 1.46 0.01", "B 0.00 4.33 0.10", "N 1.26 3.63 0.10", "B 3.74 -2.16 0.00", "B 3.76 2.18 -0.01", "N -3.75 -0.73 -0.11", "B -3.75 -2.17 -0.10", "N -2.51 -2.90 -0.10", "B -2.50 0.01 -0.12", "N -1.36 -0.81 -0.30", "B -3.75 2.16 0.00", "N -2.50 1.44 -0.01", "B 0.00 -4.34 0.01", "B -1.25 -2.20 -0.12", "N -0.01 -2.91 -0.02"], "landing_from_above": ["F 0.31 -0.18 1.35", "N 1.43 -0.82 0.76", "B -1.26 2.17 -0.27", "N 0.02 1.59 -0.44", "N -1.26 3.62 -0.20", "B 1.26 -2.20 0.40", "N 2.51 -2.89 0.17", "B 2.54 0.01 0.40", "N 3.76 -0.73 0.17", "B 1.26 2.15 -0.03", "N 2.48 1.44 0.26", "B 0.00 4.33 -0.13", "N 1.25 3.61 -0.05", "B 3.76 -2.17 0.13", "B 3.74 2.16 0.17", "N -3.76 -0.72 -0.20", "B -3.75 -2.16 -0.13", "N -2.50 -2.89 -0.05", "B -2.51 0.01 -0.27", "N -1.37 -0.81 -0.44", "B -3.75 2.17 -0.15", "N -2.50 1.44 -0.22", "B 0.00 -4.32 0.17", "B -1.23 -2.16 -0.03", "N 0.00 -2.87 0.26"], "top_of_the_path": ["F 0.21 -0.12 -0.01", "N 1.42 -0.82 -0.01", "B -1.26 2.19 0.33", "N -0.04 1.75 0.92", "N -1.26 3.63 0.19", "B 1.26 -2.22 -0.19", "N 2.52 -2.91 -0.13", "B 2.55 0.02 0.19", "N 3.78 -0.73 0.13", "B 1.25 2.22 0.53", "N 2.48 1.44 0.35", "B 0.00 4.35 0.22", "N 1.26 3.65 0.32", "B 3.76 -2.17 0.00", "B 3.74 2.17 0.25", "N -3.77 -0.73 -0.20", "B -3.77 -2.17 -0.23", "N -2.53 -2.92 -0.33", "B -2.52 0.00 -0.35", "N -1.53 -0.84 -0.94", "B -3.72 2.15 0.00", "N -2.45 1.41 -0.01", "B -0.01 -4.32 -0.25", "B -1.30 -2.19 -0.53", "N -0.01 -2.87 -0.36"]}, "run_times": ["r²SCAN+rVV10 relaxations of the perfect sheet's unit in VASP, at eight lattice constants (2 atoms): 412 s on 8 vCPUs (AMD EPYC).", "r²SCAN+rVV10 relaxation in VASP, with any trials of other spin states, 5 runs (71 to 72 atoms): 2,626 to 7,422 s each on 16 vCPUs (AMD EPYC, Intel Xeon).", "a search for resting places and paths, by the learned potential PET-MAD-S 1.6 (72 atoms): 278 s on 8 vCPUs (Intel Xeon).", "r²SCAN+rVV10 relaxation of one image across its path, in VASP, 7 runs (72 atoms): 1,549 to 3,704 s each on 16 vCPUs (AMD EPYC, Intel Xeon).", "r²SCAN+rVV10 search for a saddle in VASP, with the guest's vibrations and any trials of other spin states there (72 atoms): 2,946 s on 16 vCPUs (AMD EPYC).", "single points in VASP, with any trials of other spin states, by r²SCAN+rVV10, rev-vdW-DF2, RPBE+D3(0), 3 runs (71 to 72 atoms): 1,707 to 2,200 s each on 16 vCPUs (AMD EPYC, Intel Xeon).", "single points in VASP, with any trials of other spin states, by r²SCAN+rVV10, HSE06+D3(BJ), 3 runs (71 to 72 atoms): 922 to 1,237 s each on 32 vCPUs (AMD EPYC).", "single points in VASP, with any trials of other spin states, by r²SCAN+rVV10 (71 atoms): 2,443 s on 16 vCPUs (AMD EPYC).", "the guest's vibrations by finite differences, in r²SCAN+rVV10, in VASP (72 atoms): 1,611 s on 16 vCPUs (AMD EPYC).", "single points in VASP, with any trials of other spin states, by r²SCAN+rVV10, rev-vdW-DF2, RPBE+D3(0), 2 runs (1 to 2 atoms): 164 to 590 s each on 8 vCPUs (AMD EPYC).", "single points in VASP, with any trials of other spin states, by r²SCAN+rVV10, HSE06+D3(BJ), 2 runs (1 to 2 atoms): 159 to 284 s each on 8 vCPUs (AMD EPYC).", "single points in VASP, with any trials of other spin states, by r²SCAN+rVV10 (1 atoms): 207 s on 8 vCPUs (AMD EPYC).", "r²SCAN+rVV10 relaxation in VASP, with any trials of other spin states (2 atoms): 161 s on 8 vCPUs (Intel Xeon)."]}